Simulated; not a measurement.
{"what": "Modifying a surface, as before an etch: O replaced by S, on bare α-quartz SiO₂(0001), closed by siloxane bridges", "coverage": "5 exchanges in the cell, which is 3.5 per nm², or 5/7 for each (1×1) cell of the unreconstructed face", "series": "The coverage changes, through 1, 2, 4, 5, 7 and 10 in the cell.", "method": "Plane-wave PAW DFT in our DFT code, with a smooth cutoff centred on 570 eV, a Γ-centred 2×2 mesh, a dipole correction, and Gaussian smearing of 0.02 eV, extrapolated to zero. Slabs and gases were relaxed in r²SCAN+rVV10. RPBE, rev-vdW-DF2 and HSE06 are single points on the r²SCAN+rVV10 structures and lattice, and of those only rev-vdW-DF2 has dispersion. The cell keeps the untreated lattice, so a modified layer can be strained. Energies have no zero-point, thermal or spin–orbit terms, and none is a barrier. Each slab's energy had a search for lower electronic states, spin-polarised ones included (a lighter one in HSE06). Each gas is the lowest of a few shapes, in each functional's own lowest spin, which needn't be the measured ground state.", "starting_surface": "H₁₄O₇₇Si₃₅, over 143.6 Å². The slab was cut from the bulk crystal, with five planes of Si. Its lowest layers are held at the bulk's places, and their cut bonds are capped with OH. Its top was annealed with the learned potential PET-MAD-S 1.6, and r²SCAN+rVV10 then chose among several forms. Its highest filled level lies at its back.", "search": "Basin hopping with short anneals, on the learned potentials PET-MAD-XS and PET-MAD-S (1.6), which have no spin, tried 5,038 structures, with the added atoms on the surface, in its bonds and beneath it. From the lowest, 400 more were tried on another learned potential. The lowest structures at a neighbouring coverage (after a further search) were also tried here, first on a learned potential. The structure shown was missed by this coverage's own search, and found by a further search from a neighbouring coverage's lowest. The surface's own atoms could move, but none was added or lost beyond the exchange, which fixes only the net composition. A structure didn't count if a molecule had come off, if two like added atoms had bonded, if one lay among the held atoms, or if it stood over 6 Å above the starting top. DFT calculated 28 of them and relaxed 16, with PET-MAD-S choosing the optimiser's steps. The lowest in this cell needn't be the real surface's form, nor one that it can reach.", "known_errors": "This surface's values haven't been checked against measurements. On elemental metals, r²SCAN+rVV10 overbound 14 measured adatoms by a mean 12% of their bonds (0.41 eV), and RPBE erred by 5%. Against nine measured enthalpies of reactions among main-group gases, the bare electronic energies were off by a mean 2% (0.16 eV) in r²SCAN+rVV10, 8% in RPBE, 5% in rev-vdW-DF2 and 2% in HSE06. Against four of tungsten's fluorides, which also lack spin–orbit coupling, r²SCAN+rVV10 overbound by a mean 7% (0.9 eV). Removal energies haven't been checked against measurements, and aren't etch rates. They can jump by several eV between coverages, with how well the hole heals. Of about 1,600 whose remaining atoms another calculation also reached, a fifth were over 10% lower with the rest in its lowest known form. RPBE's removal energies can be far below the others'. In one test each on Si, TiN and HfO₂, relaxing the slabs in RPBE at its own volume raised them by 1, 5 and 19% (up to 0.65 eV), which closed under a fifth of that difference. A second search, twice as hard and from another seed, ended over 0.05 eV a cell above or below the first in 3 of 78 plain overlayers, and in 33 of 76 rebuilt layers. Those 33 differed by a median 3% of the mean reaction energy (0.04 eV), and four by over 10%. On the same structures and one k-point, VASP differed from our DFT code by a mean 0.7% in both 173 reaction energies (0.01 eV) and 100 removal energies (0.03 eV). Lower structures can still have been missed. A rebuilt layer's shift of levels depends on the structure that its search ended in, which all the methods share. In 76 such layers a second search moved it by a mean 22% (0.24 eV) in r²SCAN+rVV10, and by up to 2 eV, with a change of sign. It moved 78 plain overlayers' shifts by a mean 4%, and seven of those by 0.05 to 0.5 eV.", "lowest_structure_in_r²SCAN+rVV10": "Back bonds broken in the cell, besides those of the atoms that were exchanged: 0. Added atoms that lie beneath a neighbour: 0. Added atoms that lie within the surface, under atoms that they aren't bonded to: 2. Atoms other than H, N, O, S and halogens that lie over 1.2 Å from the starting places that they best match: 4 Si (up to 2.3 Å; 2 lifted by over 1.5 Å, and at most 2.2).", "reaction_energies_eV (negative is downhill)": [{"reaction": "O(surface) + H₂S(g) → S(surface) + H₂O(g)", "mean_from_the_starting_surface": {"r²SCAN+rVV10": 1.43, "RPBE": 0.95, "rev-vdW-DF2": 1.21, "HSE06": 1.28}, "methods_on_its_sign": "they agree", "mean_from_4_to_5_in_the_cell": {"r²SCAN+rVV10": 1.28, "RPBE": 0.18, "rev-vdW-DF2": 0.97, "HSE06": 0.89}}, {"reaction": "O(surface) + 1/2 S₂(g) → S(surface) + 1/2 O₂(g)", "mean_from_the_starting_surface": {"r²SCAN+rVV10": 3.09, "RPBE": 2.54, "rev-vdW-DF2": 2.87, "HSE06": 2.95}, "methods_on_its_sign": "they agree"}], "the_modified_layer": {"about": "All in r²SCAN+rVV10, as means over each group. For the surface's own atoms, two numbers are the values before and after the modification. Bonds are judged by distance. A back bond joins two of the starting surface's atoms, other than H and terminal groups, and counts as broken once it's 25% longer or another atom has gone into it. ICOHP (more negative for a stronger covalent bond, and not a bond energy) and the bond order ICOBI come from our DFT code's own, still provisional projection, and compare only between bonds of the same elements. Bader's charges are left out where their basins are in doubt. Löwdin's depend on the projection, and show only trends.", "added_atoms": [{"atoms": "5 S, bonded to 2 Si", "height_over_those_Å": 1.12, "Bader_charge_e": -1.42, "Löwdin_charge_e": -0.35, "S–Si": {"length_Å": 2.136, "ICOHP_eV": -7.05, "ICOBI": 0.9}}], "lowest_and_highest_added_atom_over_the_starting_top_Å": [-2.52, 2.9], "mean_distance_to_the_nearest_like_added_atom_Å": {"S": 3.98}, "the_surface's_atoms": [{"atoms": "6 Si, bonded to 1 S of the added atoms", "rise_Å": 0.41, "Bader_charge_e": [3.35, 3.23], "change_of_Löwdin_charge_e": -0.22, "back_bonds_an_atom": {"before": 4.0, "kept": 3.0, "lost_in_the_exchange": 1.0}, "kept_back_bonds": {"to": "O", "length_Å": [1.611, 1.621], "ICOHP_eV": [-9.11, -8.75], "ICOBI": [0.758, 0.754]}}, {"atoms": "2 lifted Si, bonded to 2 S of the added atoms", "rise_Å": 2.21, "Bader_charge_e": [3.35, 3.09], "change_of_Löwdin_charge_e": -0.46, "back_bonds_an_atom": {"before": 4.0, "kept": 2.0, "lost_in_the_exchange": 2.0}, "kept_back_bonds": {"to": "O", "length_Å": [1.607, 1.624], "ICOHP_eV": [-9.09, -8.24], "ICOBI": [0.757, 0.735]}}], "broken_back_bonds_in_the_cell": 0}, "levels_eV": {"about": "The edges are the highest filled and lowest empty levels on the mesh, from the vacuum over the top face. The whole slab's are often states of its untreated back, so the upper half's take only levels with a third or more of their weight above about the starting slab's middle, and can jump by 1 eV or more as a level crosses that share. They are a thin slab's, which may be surface states, and aren't the bulk's ionisation energy or electron affinity.", "edges": {"r²SCAN+rVV10": {"before": {"whole_slab": [-8.75, -2.26], "upper_half": [-8.84, -1.56]}, "after": {"whole_slab": [-7.1, -2.36], "upper_half": [-7.1, -2.36]}}, "HSE06": {"before": {"whole_slab": [-9.69, -1.99], "upper_half": [-9.74, -1.36]}, "after": {"whole_slab": [-7.63, -2.06], "upper_half": [-7.63, -2.06]}}}, "rise_of_the_vacuum_level_over_the_held_atoms'_potential": {"r²SCAN+rVV10": -0.02, "RPBE": -0.01, "rev-vdW-DF2": -0.07, "HSE06": -0.06}}, "other_structures": {"others_that_r²SCAN+rVV10_relaxed_to_within_0.01_to_0.2_eV_a_cell": 2, "some_with_other_sites_or_bonds (which needn't be the next lowest)": [{"r²SCAN+rVV10_energy_above_this_one_eV_a_cell": 0.03, "added_atoms": "4 S bonded to 2 Si; 1 S bonded to 2 Si, with at least one of those over 0.6 Å above it. Broken bonds of the surface's own: 0."}]}, "structure": {"about": "Relaxed in r²SCAN+rVV10, in Cartesian Å, and without its 49 deepest atoms.", "cell": [[12.878, 0.0, 0.0], [-6.439, 11.153, 0.0], [0.0, 0.0, 27.0]], "added": ["S 2.91 8.04 12.83", "S 9.28 0.37 12.49", "S 2.89 4.64 12.42", "S 2.33 10.18 7.42", "S 3.31 5.49 7.41"], "others": ["Si 3.28 9.66 11.54", "Si 2.39 6.50 11.47", "O 4.72 9.63 10.82", "O 0.93 6.67 10.82", "O 5.63 5.06 10.65", "Si 8.24 0.26 10.64", "Si 4.04 4.80 10.64", "O 6.64 0.35 10.62", "O 2.18 9.84 10.34", "O 3.42 6.27 10.21", "O 1.85 1.74 9.98", "O 10.06 3.65 9.90", "O -3.66 8.21 9.87", "O -0.77 2.06 9.85", "O 4.32 0.94 9.83", "O 7.41 3.46 9.81", "O 6.54 8.23 9.80", "O -1.37 6.96 9.71", "O 3.79 3.51 9.69", "O -0.27 4.61 9.69", "O -1.38 9.58 9.65", "O -6.16 10.82 9.58", "O 8.85 1.31 9.57", "Si 0.03 6.19 9.56", "Si 5.69 9.57 9.54", "Si -0.90 11.11 9.50", "Si 6.69 4.86 9.46", "O 7.82 6.02 9.42", "Si 3.29 2.03 9.31", "Si -1.32 3.47 9.29", "Si 0.48 1.22 9.28", "Si 8.79 2.89 9.24", "Si -2.17 8.26 9.22", "Si 7.88 7.61 9.19", "O 0.69 6.52 8.10", "O 5.00 9.53 8.09", "O 6.13 0.19 8.00", "O 6.00 4.77 8.00", "O 3.17 1.83 7.70", "O 0.59 1.53 7.68", "O -1.47 3.41 7.68", "O 8.82 3.17 7.63", "O -2.33 8.16 7.60", "O 7.93 8.01 7.60", "Si 1.91 1.48 6.75", "Si 10.15 3.08 6.70", "Si 1.40 6.16 6.69", "Si -3.62 7.86 6.68", "Si 4.23 9.49 6.66", "Si 0.47 10.93 6.65", "Si 5.16 4.71 6.63", "O -4.52 11.13 6.15", "O -3.66 6.34 6.13", "O 10.13 1.60 6.09", "O 4.46 8.03 6.01", "O 5.34 3.23 6.00", "O 0.77 4.84 5.99", "O -0.19 9.64 5.94", "O 1.20 7.38 5.63", "O 6.76 1.01 5.60", "O 4.82 10.51 5.54", "O 5.75 5.74 5.53", "O 1.95 2.51 5.51", "O 10.25 4.08 5.45", "O -3.55 8.84 5.41", "Si -3.97 10.30 4.89", "Si 1.54 3.93 4.89", "Si 0.63 8.71 4.89", "Si 6.14 2.33 4.89", "Si 5.22 7.11 4.89", "Si 10.74 0.74 4.89", "Si -3.05 5.52 4.89"]}, "run_times": ["r²SCAN+rVV10 relaxation of the starting surface in our DFT code, with other functionals' single points (126 atoms): 661 s on 16 vCPUs (AMD EPYC).", "r²SCAN+rVV10 relaxations of a gas in our DFT code, with other functionals' single points, 4 runs (2 to 3 atoms): 143 to 800 s each on 8 vCPUs (AMD EPYC).", "relaxations with the treatment undone, on the learned potential PET-MAD-S (1.6): 197 s on 16 vCPUs (Intel Xeon 6975P-C).", "HSE06 single points in our DFT code, from r²SCAN+rVV10's states (126 atoms): 1,270 s on 32 vCPUs (Intel Xeon).", "basin hopping on the learned potentials PET-MAD-XS and PET-MAD-S (1.6), 8 runs (126 atoms): 1,302 to 1,536 s each on 16 vCPUs (AMD EPYC, Intel Xeon).", "random changes to structures, with no calculation, 2 runs: 9 to 10 s each on 4 vCPUs (AMD EPYC).", "relaxations with a learned potential, and not DFT, 6 runs (126 atoms): 2 to 17 s each on one shared H100.", "r²SCAN+rVV10 relaxations of a coverage's candidates in our DFT code, with other functionals' single points, 4 runs (126 atoms): 731 to 2,204 s each on 16 vCPUs (AMD EPYC, AMD EPYC 9755, Intel Xeon 6975P-C).", "HSE06 single points in our DFT code, from r²SCAN+rVV10's states (126 atoms): 35 s on one H100."]}